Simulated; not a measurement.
{"formula": "Na2Ca2NpO6", "space_group": "C2/m", "property": "Bader charges", "method": {"name": "r²SCAN+U (U = 1 eV on Np), with Bader's analysis of the density", "program": "our DFT code", "known_error": "In our tests on over 100 crystals, our DFT code's and VASP's mean charges of an element differed by 0.01 e in the median, and by about 0.3 e at most, in perchlorates, where our DFT code's match a calculation with all the electrons."}, "notes": ["A Bader charge is not an oxidation state: in a salt it's usually smaller, and in an alloy it also counts how the atoms share the space.", "Our own script averages the atoms' charges, and gives any maximum of the density on a bond between two like atoms of a non-metal or metalloid to those atoms.", "The values leave out spin–orbit coupling.", "The remaining notes are on the crystal's structure and ground state.", "The ground state's moments on neptunium are the spins alone, without the orbital moments that spin–orbit coupling brings. The real moments on neptunium, and their order, may be quite different, or they may vanish.", "With spin–orbit coupling a gap in r²SCAN+U is usually too narrow, so it needn't be nearer the real one than the gap without.", "r²SCAN+U can choose the wrong magnetic order, or give one to a crystal that really has none."], "caution": "The crystal's structure or ground state is in some doubt; see the notes after the results.", "values": {"mean_charges_e": {"Na": 0.88, "Ca": 1.56, "Np": 2.73, "O": -1.27}, "mean_basin_volumes_Å3": {"Na": 8.9, "Ca": 12.0, "Np": 14.2, "O": 17.8}}, "structure": {"cell": {"a": 5.977, "b": 10.051, "c": 5.807, "beta": 109.87}, "sites": [["Na", "4g", 0, 0.1707, 0], ["Ca", "4h", 0, 0.3374, 0.5], ["Np", "2c", 0, 0, 0.5], ["O", "4i", 0.2195, 0, 0.2961], ["O", "8j", 0.2101, 0.1554, 0.7034]], "relaxed_in": "r²SCAN+U (U = 1 eV on Np)", "starting_structure": "a calculated one from the Alexandria database"}, "ground_state": {"method": "r²SCAN+U", "program": "our DFT code", "energy_above_hull_meV_per_atom": 57, "magnetic_order": "ferromagnetic", "kind_of_order_is_decided_in_this_method": false}, "notes_on_the_results": {"notes": ["The remaining notes are on the crystal's structure and ground state.", "The magnetic order is undecided, since the lowest states are too close to rank with confidence."]}, "run_times": {"this_property": ["Our DFT code, r²SCAN+U single point with Bader charges (11 atoms, 294 k-points, spin-polarised): 34 s on 16 vCPUs (Intel Xeon)."]}}